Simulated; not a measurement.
{"series": "F on the dangling bonds in a stack of SiO₂ on GaN(1-100)", "what_changes": "the site", "about": "These values are gathered from the members' own records, and the series may have further members that aren't given here. A pair of members is compared in the methods that have both. The methods disagree on it if two put it in opposite orders, each by more than any stated margin, and it's otherwise too close to tell if one is within that margin. Signs are counted likewise. A percentage is null where the mean size is within the margin. Agreement between methods doesn't show that they're right.", "quantities": [{"quantity": "the binding energy against the free atoms or radicals, in eV, with the Fermi level at mid-gap in GaN", "methods_and_checks": ["Plane-wave PAW DFT, with waves that fade out about a cutoff of 510 eV and end at 561, the one k-point (¼, ¼, ¼) and 0.01 eV of Gaussian smearing. The meta-GGA r²SCAN and the screened hybrid HSE06 each relaxed all the atoms, at a fixed lattice. The learned potential PET-MAD proposed the forms. Each defect is in its lowest held charge, and a group such as OH is whole unless a note says otherwise. A layer's band edges are calculated apart, in the same functional on a k-mesh, and lined up by the potential at its inner atoms. They are the bulk material's, and lack a thin layer's confinement, though a monolayer's are those of the lone sheet. A crystal's have r²SCAN's shift from spin–orbit coupling, which nothing else has, and a glass's lie in the tails of its bands. Against 10 measured activation energies of H₂'s reaction with dangling bonds and of the H's loss, with zero-point terms, HSE06 was 0.35 eV off on average (16% of their size). That missed our marks, but beat predicting no change between like cases. The others' mean misses were: HISS 0.36 eV (17%), r²SCAN 0.39 eV (18%). At the Si and Ge of a channel, its barriers counted from H₂ in the gas were on average 0.33 eV too low (21%), and its energies to free an H atom 0.48 eV too high (18%). Some of the measured barriers count from H₂ dissolved in the oxide, which could move that first error by 0.1 eV (6%) either way. Those are all in Si, SiGe, SiC or SiO₂, and no other material's, passivant's or step's energy was checked. r²SCAN's anharmonic X–H stretches were on average 2.6% from 12 measured ones, some of them on free surfaces. That failed our check, as it did no better between like cases than predicting no change. Against 10 measured levels of dangling bonds at Si and SiC under SiO₂, HSE06 was 0.58 eV off on average (28% of the gap). That failed our check, as it did no better between like cases than predicting no change. On Si its +1/0 levels were on average 0.31 eV too low (28%), and its 0/−1 levels 0.13 eV too high (12%). On SiC those of a C adatom over a second-layer C, which may not be the measured centre, were 2.01 eV too high (62%). On the hollow site, which was tried afterwards, its +1/0 level was 0.43 eV too low (13%), and its 0/−1 level 0.92 eV too high (28%). Against 46 measured levels of main-group defects in bulk crystals, placed in the middle of such stacks' channels, HSE06 gave a value for 43, and was 0.13 eV off on average (7% of the gap). That missed our marks, but beat predicting no change between like cases. Against 24 measured levels of transition metals placed likewise, HSE06 was 0.18 eV off on average (13% of the gap). That passed our check. Against 9 measured levels in insulators, which are less surely assigned, HSE06 gave a value for 7, and was 0.54 eV off on average (8% of the insulator's calculated gap), mostly too low. That missed our marks, but beat predicting no change between like cases. Against 36 measured valence offsets at insulators, HSE06 was 0.73 eV off on average (36% of their size), mostly too low. That missed our marks, but beat predicting no change between like cases. HSE06's isotropic hyperfine couplings were a median of 22% from 9 measured ones. That missed our marks, but beat predicting no change between like cases."], "members": [{"member": "a dangling bond on Ga, backed by three N, at H161, 0.6 Å into the GaN from interface 1, GaN(1-100) under SiO₂", "note": "At mid-gap HSE06 has the charge +1 when bare, and 0 with the passivant. The stack was built round an H atom at this site, so a larger passivant may have less room than one that was there as the insulator grew.", "HSE06": 3.8, "HISS": 3.98, "r²SCAN": 4.24}, {"member": "a dangling bond on Ga, backed by three N, at H163, 0.7 Å into the GaN from interface 2, GaN(1-100) under SiO₂", "note": "At mid-gap HSE06 has the charge +1 when bare, and 0 with the passivant. The stack was built round an H atom at this site, so a larger passivant may have less room than one that was there as the insulator grew.", "HSE06": 3.82, "HISS": 4.01, "r²SCAN": 4.26}], "agreement": {"margin": 0.05, "all methods": {"on_each_member's_sign": {"agree": 2, "disagree": 0}, "on_each_pair's_order": {"agree": 0, "disagree": 0, "too_close_to_tell": 1}}, "HISS against HSE06": {"on_each_member's_sign": {"agree": 2, "disagree": 0}, "on_each_pair's_order": {"agree": 0, "disagree": 0, "too_close_to_tell": 1}, "mean_difference": 0.185, "mean_absolute_difference_as_percent_of_the_mean_size": 4.9, "mean_absolute_difference_in_changes_between_members_as_percent_of_their_mean_size": null}, "r²SCAN against HSE06": {"on_each_member's_sign": {"agree": 2, "disagree": 0}, "on_each_pair's_order": {"agree": 0, "disagree": 0, "too_close_to_tell": 1}, "mean_difference": 0.44, "mean_absolute_difference_as_percent_of_the_mean_size": 11.5, "mean_absolute_difference_in_changes_between_members_as_percent_of_their_mean_size": null}}}, {"quantity": "the energy that passivation takes up, in eV, with atoms exchanged with their elements and the Fermi level at mid-gap in GaN", "methods_and_checks": ["Plane-wave PAW DFT, with waves that fade out about a cutoff of 510 eV and end at 561, the one k-point (¼, ¼, ¼) and 0.01 eV of Gaussian smearing. The meta-GGA r²SCAN and the screened hybrid HSE06 each relaxed all the atoms, at a fixed lattice. The learned potential PET-MAD proposed the forms. Each defect is in its lowest held charge, and a group such as OH is whole unless a note says otherwise. A layer's band edges are calculated apart, in the same functional on a k-mesh, and lined up by the potential at its inner atoms. They are the bulk material's, and lack a thin layer's confinement, though a monolayer's are those of the lone sheet. A crystal's have r²SCAN's shift from spin–orbit coupling, which nothing else has, and a glass's lie in the tails of its bands. Against 10 measured activation energies of H₂'s reaction with dangling bonds and of the H's loss, with zero-point terms, HSE06 was 0.35 eV off on average (16% of their size). That missed our marks, but beat predicting no change between like cases. The others' mean misses were: HISS 0.36 eV (17%), r²SCAN 0.39 eV (18%). At the Si and Ge of a channel, its barriers counted from H₂ in the gas were on average 0.33 eV too low (21%), and its energies to free an H atom 0.48 eV too high (18%). Some of the measured barriers count from H₂ dissolved in the oxide, which could move that first error by 0.1 eV (6%) either way. Those are all in Si, SiGe, SiC or SiO₂, and no other material's, passivant's or step's energy was checked. r²SCAN's anharmonic X–H stretches were on average 2.6% from 12 measured ones, some of them on free surfaces. That failed our check, as it did no better between like cases than predicting no change. Against 10 measured levels of dangling bonds at Si and SiC under SiO₂, HSE06 was 0.58 eV off on average (28% of the gap). That failed our check, as it did no better between like cases than predicting no change. On Si its +1/0 levels were on average 0.31 eV too low (28%), and its 0/−1 levels 0.13 eV too high (12%). On SiC those of a C adatom over a second-layer C, which may not be the measured centre, were 2.01 eV too high (62%). On the hollow site, which was tried afterwards, its +1/0 level was 0.43 eV too low (13%), and its 0/−1 level 0.92 eV too high (28%). Against 46 measured levels of main-group defects in bulk crystals, placed in the middle of such stacks' channels, HSE06 gave a value for 43, and was 0.13 eV off on average (7% of the gap). That missed our marks, but beat predicting no change between like cases. Against 24 measured levels of transition metals placed likewise, HSE06 was 0.18 eV off on average (13% of the gap). That passed our check. Against 9 measured levels in insulators, which are less surely assigned, HSE06 gave a value for 7, and was 0.54 eV off on average (8% of the insulator's calculated gap), mostly too low. That missed our marks, but beat predicting no change between like cases. Against 36 measured valence offsets at insulators, HSE06 was 0.73 eV off on average (36% of their size), mostly too low. That missed our marks, but beat predicting no change between like cases. HSE06's isotropic hyperfine couplings were a median of 22% from 9 measured ones. That missed our marks, but beat predicting no change between like cases."], "members": [{"member": "a dangling bond on Ga, backed by three N, at H161, 0.6 Å into the GaN from interface 1, GaN(1-100) under SiO₂", "note": "At mid-gap HSE06 has the charge +1 when bare, and 0 with the passivant. The stack was built round an H atom at this site, so a larger passivant may have less room than one that was there as the insulator grew.", "HSE06": -3.02, "HISS": -3.34, "r²SCAN": -3.39}, {"member": "a dangling bond on Ga, backed by three N, at H163, 0.7 Å into the GaN from interface 2, GaN(1-100) under SiO₂", "note": "At mid-gap HSE06 has the charge +1 when bare, and 0 with the passivant. The stack was built round an H atom at this site, so a larger passivant may have less room than one that was there as the insulator grew.", "HSE06": -3.04, "HISS": -3.36, "r²SCAN": -3.41}], "agreement": {"margin": 0.05, "all methods": {"on_each_member's_sign": {"agree": 2, "disagree": 0}, "on_each_pair's_order": {"agree": 0, "disagree": 0, "too_close_to_tell": 1}}, "HISS against HSE06": {"on_each_member's_sign": {"agree": 2, "disagree": 0}, "on_each_pair's_order": {"agree": 0, "disagree": 0, "too_close_to_tell": 1}, "mean_difference": -0.32, "mean_absolute_difference_as_percent_of_the_mean_size": 10.6, "mean_absolute_difference_in_changes_between_members_as_percent_of_their_mean_size": null}, "r²SCAN against HSE06": {"on_each_member's_sign": {"agree": 2, "disagree": 0}, "on_each_pair's_order": {"agree": 0, "disagree": 0, "too_close_to_tell": 1}, "mean_difference": -0.37, "mean_absolute_difference_as_percent_of_the_mean_size": 12.2, "mean_absolute_difference_in_changes_between_members_as_percent_of_their_mean_size": null}}}]}